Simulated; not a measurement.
{"formula": "Ce2UOs3", "space_group": "R-3m", "property": "electric field gradients and quadrupole couplings", "method": {"name": "r²SCAN", "program": "dft", "known_error": "These runs use's own PAW data, which differ from the ground state's."}, "notes": ["The gradients are for atoms at rest. Vzz is the tensor's principal value of largest size. A coupling is the size of eQVzz/h, for the isotope's tabulated quadrupole moment Q (Stone, IAEA, INDC(NDS)-0833, 2021).", "Spin–orbit coupling is left out, which can move the gradients at and beside Ce, U and Os. In our tests it moved some heavy elements' by next to nothing, and Bi's in Bi₂Se₃ by over half.", "We haven't compared a gradient at Os with measurement, so the known error doesn't cover it.", "The remaining notes are on the crystal's structure and ground state.", "r²SCAN leaves the 4f electron of trivalent Ce at the Fermi level, which can make an insulator a metal. A partly filled 4f shell has several states in r²SCAN, and a calculation can end in one that is up to 0.1 eV per atom above the lowest.", "DFT can miss strong correlation in the 5f bands of uranium, so the real states at the Fermi level may be quite different."], "structure": {"cell": {"a": 5.788, "c": 12.231}, "sites": [["Ce", "6c", 0, 0, 0.3791], ["U", "3a", 0, 0, 0], ["Os", "9d", 0.5, 0, 0.5]], "relaxed_in": "r²SCAN", "starting_structure": "a guess, made by putting other elements into another crystal's structure, and relaxing or resizing it with learned potentials"}, "values": {"sites": {"Ce": {"Vzz_1e21_V_per_m2": null}, "U": {"Vzz_1e21_V_per_m2": null}, "Os": {"Vzz_1e21_V_per_m2": 39.0, "asymmetry": 0.02, "Vzz_axis": "towards a neighbouring U", "isotope": "189Os", "quadrupole_coupling_size_MHz": 810, "highest_NQR_line_MHz": 405}}}, "ground_state": {"method": "r²SCAN", "program": "dft", "energy_above_hull_meV_per_atom": 0, "magnetic_order": "none"}, "notes_on_the_results": {"notes": ["In 10²¹ V/m², Vzz comes out as +8.39 (asymmetry 0.00) at Ce and −0.46 (asymmetry 0.00) at U. That isn't given as a value, since the f shell may be partly filled, and this calculation can't be relied on for which of its orbitals are filled.", "Among the atoms of Os, Vzz lies along 3 different directions.", "By Löwdin's projections in the DFT code, Os's d orbitals hold 6.87 electrons, and dxy + dx²−y² − (dxz + dyz)/2 − dz² is +0.08, with z along the axis of Vzz. These counts move charge from anions to cations, so they compare only between sites with like neighbours, and to about 0.03 electron. A positive imbalance makes Vzz more positive, but uneven p orbitals, which aren't counted, often outweigh it."]}, "run_times": {"this_property": ["r²SCAN single point with electric field gradients (6 atoms, 3,872 k-points): 3.3 min on 4 vCPUs (Intel Xeon).", "r²SCAN single point with electric field gradients on a coarser k-mesh as a check (6 atoms, 12×12×12 k-mesh): 31 s on 4 vCPUs (Intel Xeon).", "r²SCAN single point (6 atoms, 784 k-points): 74 s on 4 vCPUs (Intel Xeon).", "Together these used 20 vCPU-minutes."]}}